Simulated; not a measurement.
{"formula": "EuCd2P2", "space_group": "P-3m1", "property": "relaxed structure and ground state", "method": {"name": "optB86b-vdW", "program": "VASP 6.6.1", "in_general": "The crystal is relaxed with density functional theory in VASP, a plane-wave PAW code, using optB86b-vdW, a nonlocal van der Waals functional, with spin. DFT starts from a learned potential's guess (PET-MAD or PET-OMat) where that lies near the starting structure, and from the starting structure too where the guess goes far. A few collinear magnetic orders are tried wherever a moment survives, and the relaxation keeps the starting symmetry unless such an order lowers it. All this is at 0 K, for perfectly ordered crystals, without zero-point energy, spin–orbit coupling or a Hubbard U. VASP gives the energies, forces and stresses, and our own optimiser moves the atoms and the cell, with the stress corrected for the finite cutoff."}, "caution": "Some of these results are doubtful; see the notes after them.", "structure": {"cell": {"a": 4.325, "c": 6.982}, "sites": [["Eu", "1a", 0, 0, 0], ["Cd", "2d", "1/3", "2/3", 0.361], ["P", "2d", "1/3", "2/3", 0.7592]], "relaxed_in": "optB86b-vdW", "starting_structure": "a calculated one from the Materials Project", "before_relaxation": {"space_group": "P-3m1", "cell": {"a": 4.34, "c": 7.133}, "sites": [["Eu", "1a", 0, 0, 0], ["Cd", "2d", "1/3", "2/3", 0.3616], ["P", "2d", "1/3", "2/3", 0.753]]}}, "values": {"volume_Å3_per_atom": 22.62, "density_g_per_cm3": 6.44, "formation_energy_eV_per_atom": -0.649, "band_gap_eV": 0.0, "magnetic_order": "ferromagnetic", "net_spin_moment_μB_per_formula_unit": 6.99, "largest_atomic_spin_moment_μB": 6.74}, "notes_on_the_results": {"notes": ["Relaxed EuCd₂P₂: space group P-3m1, 5 atoms in the primitive cell, 22.62 Å³ per atom, 6.44 g/cm³", "Neighbours: Eu has 6 P at 3.01 Å and 6 Cd at 3.55 Å [EuP₆ octahedron]. Cd has 4 P (3 at 2.63 and 1 at 2.78 Å), 3 Cd at 3.16 Å and 3 Eu at 3.55 Å [CdP₄ tetrahedron]. P has 4 Cd (3 at 2.63 and 1 at 2.78 Å) and 3 Eu at 3.01 Å.", "Formation energy: −0.649 eV per atom, from bcc Eu (space group Im-3m, antiferromagnetic in optB86b-vdW), hcp Cd (space group P6_3/mmc) and black P (space group Cmce; measured enthalpies usually start from red P or else from white P, which lies higher).", "Magnetism: undecided, since the lowest states are too close to rank with confidence. One has opposed spins and no net moment, and the results here are for another, which is ferromagnetic, with a net moment of 6.99 μB per formula unit (μ₀M = 0.721 T). The moments within atomic spheres, whose radii are about 0.4 of each atom's shortest bond and so grow with it, are Eu 6.74 μB.", "This is the lowest state found from seven collinear starts. On the structure relaxed from parallel spins, rougher runs with fewer k-points give the states these energies in meV per Eu, by the share of Eu–Eu pairs that are opposed: parallel, 0; none at 4.32 Å, all at 6.98 Å and none at 7.49 Å, +4.2; 1/3 at 4.32 Å, none at 6.98 Å and 2/3 at 7.49 Å, +10.6; 2/3 at 4.32 Å, all at 6.98 Å and 2/3 at 7.49 Å, +15.7. With the full k-points, and relaxed only where that promised a gain, the best other state lies 3.8 meV per Eu higher. The list leaves out further states, from +16.4 up.", "Band gap (optB86b-vdW): none, as the valence and conduction bands overlap, by at least 0.16 eV. The density of states at the Fermi level, averaged over about 0.1 eV, is 0.10 per eV per atom. Its spin polarisation is 82%, in favour of the majority spin. It isn't a half-metal: the minority spin has a gap of 0.99 eV, but the Fermi level lies 0.10 eV above it. But optB86b-vdW puts europium's filled 4f states too high, which often closes a gap, and makes what is said of the two spins unreliable. The electrons here nearly fill whole bands, so the real crystal may well be a semiconductor."], "on_the_method": {"caveats": ["The density of states at the Fermi level, averaged over about 0.1 eV, is 0.10 per eV per atom. Its spin polarisation is 82%, in favour of the majority spin. It isn't a half-metal: the minority spin has a gap of 0.99 eV, but the Fermi level lies 0.10 eV above it. But optB86b-vdW puts europium's filled 4f states too high, which often closes a gap, and makes what is said of the two spins unreliable."]}}, "run_times": {"this_calculation": ["VASP, optB86b-vdW single point, 8 runs (spin-polarised): from 41 s (5 atoms, 75 k-points, light settings) to 3.7 min (10 atoms, 144 k-points, light settings) on 16 vCPUs, summing to 17 min.", "VASP, optB86b-vdW single point, 3 runs (20 atoms, 72 k-points, spin-polarised, light settings): 5.1 to 5.8 min each on 32 vCPUs (Intel Xeon), summing to 16 min.", "The learned potential PET-OMat, finite-difference Hessian to precondition DFT's relaxation (5 atoms): 11 s on 4 vCPUs (AMD EPYC).", "VASP, optB86b-vdW relaxation (5 atoms, 240 k-points, spin-polarised, 3 steps): 3.5 min on 16 vCPUs (AMD EPYC).", "VASP, optB86b-vdW single point with band energies (5 atoms, 450 k-points, bands at 579 k-points, spin-polarised): 7.8 min on 16 vCPUs (AMD EPYC).", "Together these used 16 vCPU-hours."]}}